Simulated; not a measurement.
{"formula": "Ba2ZrO4", "space_group": "I4/mmm", "property": "elastic stiffness", "method": {"name": "r²SCAN, from the stresses under strains of about 1% with the atoms relaxed, at 0 K", "program": "dft", "known_error": "In our tests of r²SCAN on semiconductors and insulators without moments, the bulk modulus was typically 6% from the measured one (167 crystals), and the shear modulus 4%, mostly too high (57)."}, "notes": ["The constants are the independent ones, in Voigt's notation, with x along a and y in the plane of a and b.", "The first three moduli are a polycrystal's, as Hill's means of Reuss's and Voigt's bounds, and they give the sound speeds and the Debye temperature. The hydrostatic bulk modulus is a single crystal's, in the limit of zero pressure. The minimum conductivity is Cahill's estimate of what vibrations alone would carry in the same solid fully disordered, at high temperature, and isn't the crystal's.", "An elastically stable crystal can still have unstable vibrations.", "The remaining notes are on the crystal's structure and ground state.", "The gap in r²SCAN is typically 20 to 30% too narrow, by our tests."], "structure": {"cell": {"a": 4.196, "c": 13.475}, "sites": [["Ba", "4e", 0, 0, 0.3526], ["Zr", "2a", 0, 0, 0], ["O", "4c", 0, 0.5, 0], ["O", "4e", 0, 0, 0.1572]], "relaxed_in": "r²SCAN", "starting_structure": "a calculated one from the Materials Project"}, "values": {"bulk_modulus_GPa": 117, "shear_modulus_GPa": 59.4, "young_modulus_GPa": 152, "poisson_ratio": 0.28, "elastically_stable": true, "elastic_constants_GPa": {"C11": 228, "C12": 58.1, "C13": 69.9, "C33": 198, "C44": 45.4, "C66": 63.0}, "density_g_per_cm3": 6.02, "hydrostatic_bulk_modulus_GPa": 116, "bulk_modulus_bounds_GPa": [116, 117], "shear_modulus_bounds_GPa": [57.7, 61.2], "universal_anisotropy_index": 0.3, "bulk_over_shear_modulus": 1.96, "young_moduli_along_x_y_z_GPa": [198, 198, 164], "linear_compressibilities_along_x_y_z_per_TPa": [2.73, 2.73, 3.12], "longitudinal_sound_speed_km_per_s": 5.7, "transverse_sound_speed_km_per_s": 3.14, "mean_sound_speed_km_per_s": 3.5, "debye_temperature_K": 406, "minimum_lattice_thermal_conductivity_W_per_m_K": 1.0}, "ground_state": {"method": "r²SCAN", "program": "dft", "energy_above_hull_meV_per_atom": 0, "magnetic_order": "none"}, "run_times": {"this_property": ["r²SCAN relaxation in a fixed cell for the elastic constants, 5 runs (7 atoms, 147 k-points): from 12 s to 62 s (both of those: 5 steps) on 4 vCPUs, summing to 2.5 min."]}}